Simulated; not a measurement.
{"material": "amorphous Mg₀.₈Al₀.₂O₁.₁ on Si", "family": "amorphous insulators on silicon, germanium and other cubic channels", "design": {"channel": "Si", "host": "Mg", "guest": "Al", "share": 0.2, "nitrogen": 0}, "what": "one periodic stack of amorphous Mg₀.₈Al₀.₂O₁.₁ and Si(001), with two interfaces", "formula": "Al14Mg56O93Si88", "method": "A stack is periodic, with two abrupt interfaces on Si(001), and has no native oxide, interlayer, hydrogen or fixed charge. The insulator has just enough extra anions to take the electrons of the faces' cut bonds. The insulator was melted and quenched between the faces by the learned potential PET-MAD, with every mass set to 25 u, under restraints that keep the channel whole, its back bonds free of anions, the anions apart and the film unpolarised. Then r²SCAN relaxed it for up to about eight steps at one k-point, with the channel's inner planes held, and lined up the two sides by the potentials at their atoms. The insulator's edges are medians over 6 cells of the glass alone, which PET-MAD quenched and r²SCAN relaxed. They are from PBE0 with 1/ε∞ of exact exchange, in one snapshot of PET-MAD's zero-point and 300 K vibrations. The channel's edges are HSE06's at r²SCAN's lattice, with the valence edge raised as spin–orbit coupling raises r²SCAN's. The code is our DFT code, but for the channel's lattice and spin–orbit shift and the glass's ε∞, which are VASP's.", "check_against_measurements": {"summary": "This method failed its check, against internal photoemission from one group on 12 channels and photoemission from seven groups on silicon. Between channels, a change in the insulator's conduction edge over the channel's valence edge was 0.68 eV off (root mean square), where 0.5 was allowed and predicting no change gives 0.70. A change of insulator was 0.69 eV off for electrons, against 0.64, and 0.87 for holes, against 0.92. Without silica, both were about twice as far off as predicting no change. Against internal photoemission, the conduction edges of insulators other than silica lay 0.5 eV too low on silicon, on average, and 0.5 eV too high on germanium. Barriers for holes were 0.7 eV too high on average, and Al₂O₃'s and HfO₂'s on silicon 0.9 to 2.3 eV too high. Nine of the alloy channels weren't compared, SiGe among them. The channel's gap, which the barrier for electrons subtracts, is unchecked, as are the density, the permittivity and the bonds.", "properties": {}}, "caveats": ["The potential feels no long-range field, and it sets where the ions near the interface end up, and so the interface's dipole. Melting eight pairs again in r²SCAN moved their mean barriers by up to 0.7 eV, and the standard errors leave that out.", "A stack has a gap if r²SCAN gives it over 0.3 eV at its one k-point. The others are averaged in, and the mean is unsound if they are the majority.", "By our own rule, a cell is partly crystallised if its cations' strongest Bragg peak is over half a perfect crystal's. Glassy ones have 0.15 to 0.4 of it, and some lie between.", "The hybrid's gaps of these glasses can miss those of real films by about 2 eV either way. Silica's is 9.9 eV against a measured 8.9 (Afanas'ev and Stesmans, 2000)."], "against_photoemission": "This very pair wasn't compared. In the check's MgO on Si, the insulator's conduction edge over the channel's valence edge is 0.80 eV below one group's measured value, and the barrier for holes is 0.31 eV above what follows from that group's gap of the insulator. This design may miss by another amount.", "this_stack": {"electron_barrier_ev": 1.182, "hole_barrier_ev": 3.768, "r2scan_gap_at_one_k_point_ev": 0.965}, "mean_of_all_stacks": {"electron_barrier_ev": 1.665, "hole_barrier_ev": 3.286, "percent_with_a_gap": 90.0}, "partly_crystallised": false, "strongest_bragg_peak_of_the_cations": 0.21, "mean_atom_of_the_channel_faces": {"bonds_to_insulator_anions": 2.062, "bonds_to_insulator_cations": 0.188, "bonds_along_the_face": 0.0, "share_with_under_four_bonds": 0.0}, "largest_force_left_ev_angstrom": 0.056, "quench_ps": 13.8, "structure_from_learned_potential": {"lattice_angstrom": [[10.88, 0.0, 0.0], [0.0, 10.88, 0.0], [0.0, 0.0, 32.116]], "sites_fractional": [["Si", 0.9731, 0.9725, 0.4184], ["Si", 0.2782, 0.2647, 0.4249], ["Si", 0.9929, 0.5373, 0.4285], ["Si", 0.2157, 0.735, 0.422], ["Si", 0.5154, 0.0294, 0.4238], ["Si", 0.7237, 0.2362, 0.4242], ["Si", 0.4471, 0.5021, 0.4464], ["Si", 0.7572, 0.7745, 0.418], ["Si", 0.1134, 0.3755, 0.3903], ["Si", 0.3816, 0.1356, 0.3785], ["Si", 0.1203, 0.8746, 0.3772], ["Si", 0.3723, 0.6207, 0.3871], ["Si", 0.6119, 0.3867, 0.3855], ["Si", 0.8676, 0.127, 0.3823], ["Si", 0.6149, 0.8846, 0.3802], ["Si", 0.8653, 0.6274, 0.3784], ["Si", 0.9992, 0.2521, 0.3418], ["Si", 0.253, 0.0032, 0.3389], ["Si", 0.9967, 0.7478, 0.3365], ["Si", 0.245, 0.496, 0.3429], ["Si", 0.5093, 0.2577, 0.338], ["Si", 0.7485, 0.0011, 0.3381], ["Si", 0.4943, 0.7463, 0.341], ["Si", 0.7435, 0.4929, 0.3395], ["Si", 0.125, 0.125, 0.2964], ["Si", 0.375, 0.375, 0.2964], ["Si", 0.125, 0.625, 0.2964], ["Si", 0.375, 0.875, 0.2964], ["Si", 0.625, 0.125, 0.2964], ["Si", 0.875, 0.375, 0.2964], ["Si", 0.625, 0.625, 0.2964], ["Si", 0.875, 0.875, 0.2964], ["Si", 0.0, 0.0, 0.2541], ["Si", 0.25, 0.25, 0.2541], ["Si", 0.0, 0.5, 0.2541], ["Si", 0.25, 0.75, 0.2541], ["Si", 0.5, 0.0, 0.2541], ["Si", 0.75, 0.25, 0.2541], ["Si", 0.5, 0.5, 0.2541], ["Si", 0.75, 0.75, 0.2541], ["Si", 0.125, 0.375, 0.2117], ["Si", 0.375, 0.125, 0.2117], ["Si", 0.125, 0.875, 0.2117], ["Si", 0.375, 0.625, 0.2117], ["Si", 0.625, 0.375, 0.2117], ["Si", 0.875, 0.125, 0.2117], ["Si", 0.625, 0.875, 0.2117], ["Si", 0.875, 0.625, 0.2117], ["Si", 0.0, 0.25, 0.1694], ["Si", 0.25, 0.0, 0.1694], ["Si", 0.0, 0.75, 0.1694], ["Si", 0.25, 0.5, 0.1694], ["Si", 0.5, 0.25, 0.1694], ["Si", 0.75, 0.0, 0.1694], ["Si", 0.5, 0.75, 0.1694], ["Si", 0.75, 0.5, 0.1694], ["Si", 0.125, 0.125, 0.127], ["Si", 0.375, 0.375, 0.127], ["Si", 0.125, 0.625, 0.127], ["Si", 0.375, 0.875, 0.127], ["Si", 0.625, 0.125, 0.127], ["Si", 0.875, 0.375, 0.127], ["Si", 0.625, 0.625, 0.127], ["Si", 0.875, 0.875, 0.127], ["Si", 0.0019, 0.0021, 0.0835], ["Si", 0.2532, 0.2452, 0.0854], ["Si", 0.0036, 0.502, 0.0853], ["Si", 0.2488, 0.7487, 0.0837], ["Si", 0.504, 0.9999, 0.0856], ["Si", 0.7517, 0.2497, 0.0824], ["Si", 0.5033, 0.5025, 0.0841], ["Si", 0.7529, 0.7459, 0.0837], ["Si", 0.1346, 0.3785, 0.0454], ["Si", 0.3852, 0.1268, 0.043], ["Si", 0.131, 0.8803, 0.0408], ["Si", 0.3763, 0.6246, 0.0412], ["Si", 0.6376, 0.3904, 0.0405], ["Si", 0.8814, 0.1259, 0.0383], ["Si", 0.6298, 0.8782, 0.0431], ["Si", 0.8883, 0.6283, 0.0407], ["Si", 0.9934, 0.2818, 0.0023], ["Si", 0.28, 0.9857, 0.0003], ["Si", 0.9937, 0.7714, 0.9976], ["Si", 0.2796, 0.4709, 0.0001], ["Si", 0.4976, 0.2723, 0.0039], ["Si", 0.7766, 0.9734, 0.9982], ["Si", 0.4829, 0.7732, 0.0024], ["Si", 0.7887, 0.4923, 0.9949], ["O", 0.9028, 0.5476, 0.4716], ["Mg", 0.7724, 0.0409, 0.5784], ["O", 0.4851, 0.8798, 0.6569], ["O", 0.2541, 0.5921, 0.8695], ["Mg", 0.6721, 0.1493, 0.9189], ["Mg", 0.6095, 0.5935, 0.922], ["Al", 0.0504, 0.9099, 0.6602], ["O", 0.2238, 0.2734, 0.8085], ["O", 0.9484, 0.7854, 0.653], ["Mg", 0.0875, 0.1062, 0.9299], ["O", 0.262, 0.1599, 0.4602], ["O", 0.4221, 0.3597, 0.7318], ["Mg", 0.2045, 0.6622, 0.9233], ["Mg", 0.4406, 0.5194, 0.6985], ["Mg", 0.4536, 0.3092, 0.9198], ["Mg", 0.9152, 0.3954, 0.6793], ["O", 0.7651, 0.5478, 0.9486], ["O", 0.3572, 0.3758, 0.4496], ["Mg", 0.0908, 0.5798, 0.8436], ["Mg", 0.3312, 0.7305, 0.842], ["O", 0.1775, 0.8677, 0.6934], ["Mg", 0.5027, 0.8744, 0.5962], ["Al", 0.218, 0.2141, 0.8589], ["Al", 0.1091, 0.3609, 0.5484], ["Mg", 0.7274, 0.4326, 0.4952], ["Al", 0.8258, 0.6694, 0.499], ["Mg", 0.5356, 0.6027, 0.5246], ["Al", 0.8109, 0.1075, 0.6794], ["O", 0.958, 0.323, 0.7954], ["O", 0.4736, 0.9687, 0.4683], ["O", 0.2393, 0.0389, 0.9551], ["Mg", 0.335, 0.9424, 0.9142], ["Mg", 0.2066, 0.3064, 0.641], ["Mg", 0.2405, 0.0168, 0.7187], ["O", 0.239, 0.1649, 0.6818], ["O", 0.51, 0.9372, 0.8931], ["Mg", 0.7317, 0.9291, 0.7577], ["Mg", 0.1125, 0.1294, 0.487], ["O", 0.4302, 0.4571, 0.8074], ["O", 0.6751, 0.0406, 0.5283], ["Mg", 0.2217, 0.7149, 0.7498], ["O", 0.3813, 0.5826, 0.4855], ["O", 0.221, 0.8255, 0.8875], ["O", 0.188, 0.0128, 0.5282], ["O", 0.7757, 0.2766, 0.4709], ["Mg", 0.7072, 0.5492, 0.6596], ["O", 0.0648, 0.199, 0.8745], ["O", 0.1138, 0.625, 0.4421], ["Mg", 0.0278, 0.8261, 0.9025], ["O", 0.0227, 0.9971, 0.465], ["Mg", 0.1112, 0.8754, 0.499], ["O", 0.7369, 0.7197, 0.7891], ["Al", 0.3789, 0.175, 0.5775], ["O", 0.9763, 0.9834, 0.9161], ["Al", 0.9649, 0.9997, 0.7737], ["O", 0.9633, 0.3992, 0.5682], ["O", 0.5632, 0.4653, 0.4776], ["Mg", 0.7663, 0.8001, 0.6486], ["O", 0.7567, 0.6465, 0.6103], ["O", 0.2858, 0.0656, 0.8621], ["O", 0.7913, 0.4039, 0.6346], ["O", 0.6143, 0.1374, 0.4406], ["O", 0.52, 0.4615, 0.8954], ["Mg", 0.3328, 0.7784, 0.6645], ["O", 0.2121, 0.4813, 0.539], ["O", 0.0092, 0.9542, 0.8243], ["Mg", 0.4479, 0.885, 0.7805], ["O", 0.2889, 0.3195, 0.8928], ["O", 0.5573, 0.2233, 0.9609], ["Mg", 0.6351, 0.8552, 0.9299], ["Mg", 0.2484, 0.8808, 0.5734], ["O", 0.3376, 0.7517, 0.6036], ["Mg", 0.3693, 0.4621, 0.8628], ["Mg", 0.9093, 0.7137, 0.7117], ["O", 0.5503, 0.2092, 0.8761], ["O", 0.9302, 0.1301, 0.5669], ["O", 0.556, 0.9959, 0.8122], ["O", 0.8737, 0.8606, 0.9887], ["Mg", 0.1329, 0.3843, 0.9208], ["O", 0.0704, 0.2566, 0.9602], ["O", 0.1001, 0.9299, 0.6078], ["O", 0.2732, 0.8397, 0.7929], ["O", 0.4321, 0.2215, 0.5272], ["O", 0.8575, 0.2409, 0.7083], ["Mg", 0.9075, 0.049, 0.867], ["O", 0.9657, 0.7041, 0.8622], ["Mg", 0.2881, 0.5857, 0.5865], ["Mg", 0.0992, 0.087, 0.5766], ["O", 0.7315, 0.6989, 0.6965], ["Al", 0.4456, 0.4252, 0.6153], ["O", 0.5499, 0.7224, 0.9609], ["O", 0.2403, 0.7968, 0.4669], ["O", 0.0133, 0.462, 0.8841], ["O", 0.6468, 0.3036, 0.7909], ["O", 0.5729, 0.8349, 0.7405], ["O", 0.4511, 0.4961, 0.5662], ["O", 0.1273, 0.3427, 0.7357], ["Mg", 0.6581, 0.2911, 0.6133], ["Mg", 0.2774, 0.4193, 0.7714], ["O", 0.4232, 0.0322, 0.7268], ["O", 0.7599, 0.1513, 0.6294], ["O", 0.3383, 0.6583, 0.7097], ["O", 0.0337, 0.2973, 0.6488], ["O", 0.9112, 0.8594, 0.7529], ["O", 0.868, 0.7695, 0.5404], ["Mg", 0.8675, 0.5712, 0.8926], ["Mg", 0.0019, 0.7813, 0.5848], ["Mg", 0.2099, 0.6326, 0.501], ["Mg", 0.6489, 0.6278, 0.8335], ["Mg", 0.927, 0.3227, 0.8579], ["O", 0.3871, 0.3679, 0.985], ["O", 0.4702, 0.2614, 0.6136], ["Mg", 0.3748, 0.3998, 0.5179], ["O", 0.3788, 0.8752, 0.9828], ["O", 0.7179, 0.3207, 0.5508], ["Mg", 0.9065, 0.2652, 0.6088], ["Mg", 0.3549, 0.0598, 0.5033], ["O", 0.7105, 0.0038, 0.9539], ["O", 0.7936, 0.1984, 0.8705], ["Mg", 0.1825, 0.9348, 0.836], ["O", 0.1492, 0.5724, 0.7835], ["O", 0.883, 0.3762, 0.9886], ["Mg", 0.6399, 0.357, 0.8555], ["O", 0.1361, 0.7488, 0.5438], ["O", 0.6954, 0.008, 0.7008], ["Mg", 0.8079, 0.2609, 0.7654], ["O", 0.0877, 0.0956, 0.7553], ["O", 0.5022, 0.7561, 0.8253], ["Al", 0.5419, 0.9463, 0.7006], ["O", 0.7286, 0.5793, 0.5309], ["Mg", 0.6159, 0.1979, 0.5129], ["O", 0.5751, 0.7718, 0.5448], ["O", 0.8746, 0.863, 0.428], ["O", 0.7539, 0.4917, 0.8541], ["Mg", 0.6129, 0.8967, 0.501], ["O", 0.2988, 0.4599, 0.6337], ["Al", 0.5355, 0.407, 0.77], ["O", 0.0562, 0.7287, 0.9537], ["Mg", 0.8074, 0.4877, 0.5797], ["Al", 0.7221, 0.7474, 0.5693], ["O", 0.7092, 0.8848, 0.6007], ["O", 0.9614, 0.0368, 0.6776], ["O", 0.2172, 0.5134, 0.9567], ["Al", 0.6044, 0.8663, 0.8505], ["O", 0.3902, 0.0128, 0.5749], ["O", 0.8222, 0.0818, 0.7796], ["Mg", 0.6953, 0.1103, 0.8251], ["Mg", 0.886, 0.2528, 0.5241], ["Al", 0.6499, 0.6886, 0.7438], ["O", 0.9251, 0.538, 0.7141], ["O", 0.7144, 0.7472, 0.4671], ["Mg", 0.3963, 0.2031, 0.7061], ["Mg", 0.0202, 0.4742, 0.7576], ["O", 0.6653, 0.7344, 0.8848], ["O", 0.0564, 0.2796, 0.5055], ["O", 0.2156, 0.2391, 0.5807], ["Mg", 0.8736, 0.8037, 0.8215], ["O", 0.7579, 0.9363, 0.8478], ["Mg", 0.4603, 0.076, 0.8548], ["Mg", 0.0572, 0.1904, 0.6965], ["O", 0.5493, 0.4736, 0.6523], ["O", 0.5848, 0.5418, 0.7431], ["Al", 0.0941, 0.2473, 0.778]]}, "structure_after_r2scan": {"lattice_angstrom": [[10.88, 0.0, 0.0], [0.0, 10.88, 0.0], [0.0, 0.0, 32.116]], "sites_fractional": [["Si", 0.9675, 0.9757, 0.4175], ["Si", 0.2742, 0.2703, 0.4237], ["Si", 0.9932, 0.5434, 0.4266], ["Si", 0.2142, 0.7439, 0.4202], ["Si", 0.5109, 0.0354, 0.423], ["Si", 0.7189, 0.2414, 0.4218], ["Si", 0.4419, 0.508, 0.4449], ["Si", 0.7549, 0.7763, 0.4167], ["Si", 0.1097, 0.3779, 0.3898], ["Si", 0.3774, 0.1397, 0.3778], ["Si", 0.116, 0.8811, 0.3762], ["Si", 0.3693, 0.6275, 0.3866], ["Si", 0.6075, 0.3924, 0.3847], ["Si", 0.8635, 0.1302, 0.3818], ["Si", 0.6122, 0.8885, 0.3801], ["Si", 0.8623, 0.6291, 0.3771], ["Si", 0.9987, 0.2521, 0.3411], ["Si", 0.2528, 0.0042, 0.3383], ["Si", 0.9965, 0.7486, 0.3361], ["Si", 0.2453, 0.4972, 0.3427], ["Si", 0.5093, 0.258, 0.3375], ["Si", 0.7481, 0.0012, 0.3377], ["Si", 0.4949, 0.7474, 0.3406], ["Si", 0.7429, 0.4923, 0.3386], ["Si", 0.125, 0.125, 0.2964], ["Si", 0.375, 0.375, 0.2964], ["Si", 0.125, 0.625, 0.2964], ["Si", 0.375, 0.875, 0.2964], ["Si", 0.625, 0.125, 0.2964], ["Si", 0.875, 0.375, 0.2964], ["Si", 0.625, 0.625, 0.2964], ["Si", 0.875, 0.875, 0.2964], ["Si", 0.0, 0.0, 0.2541], ["Si", 0.25, 0.25, 0.2541], ["Si", 0.0, 0.5, 0.2541], ["Si", 0.25, 0.75, 0.2541], ["Si", 0.5, 0.0, 0.2541], ["Si", 0.75, 0.25, 0.2541], ["Si", 0.5, 0.5, 0.2541], ["Si", 0.75, 0.75, 0.2541], ["Si", 0.125, 0.375, 0.2117], ["Si", 0.375, 0.125, 0.2117], ["Si", 0.125, 0.875, 0.2117], ["Si", 0.375, 0.625, 0.2117], ["Si", 0.625, 0.375, 0.2117], ["Si", 0.875, 0.125, 0.2117], ["Si", 0.625, 0.875, 0.2117], ["Si", 0.875, 0.625, 0.2117], ["Si", 0.0, 0.25, 0.1694], ["Si", 0.25, 0.0, 0.1694], ["Si", 0.0, 0.75, 0.1694], ["Si", 0.25, 0.5, 0.1694], ["Si", 0.5, 0.25, 0.1694], ["Si", 0.75, 0.0, 0.1694], ["Si", 0.5, 0.75, 0.1694], ["Si", 0.75, 0.5, 0.1694], ["Si", 0.125, 0.125, 0.127], ["Si", 0.375, 0.375, 0.127], ["Si", 0.125, 0.625, 0.127], ["Si", 0.375, 0.875, 0.127], ["Si", 0.625, 0.125, 0.127], ["Si", 0.875, 0.375, 0.127], ["Si", 0.625, 0.625, 0.127], ["Si", 0.875, 0.875, 0.127], ["Si", 0.0011, 0.001, 0.0837], ["Si", 0.2542, 0.2429, 0.0857], ["Si", 0.004, 0.4997, 0.0854], ["Si", 0.2494, 0.7467, 0.0841], ["Si", 0.5049, 0.9975, 0.0854], ["Si", 0.7518, 0.2481, 0.0826], ["Si", 0.5039, 0.5003, 0.0841], ["Si", 0.7523, 0.7448, 0.084], ["Si", 0.1314, 0.3713, 0.0457], ["Si", 0.3831, 0.1217, 0.0429], ["Si", 0.1278, 0.8756, 0.0418], ["Si", 0.3725, 0.6184, 0.0411], ["Si", 0.6352, 0.3848, 0.0403], ["Si", 0.8769, 0.1208, 0.0382], ["Si", 0.6264, 0.8718, 0.0425], ["Si", 0.8833, 0.6224, 0.0413], ["Si", 0.9898, 0.2749, 0.0024], ["Si", 0.276, 0.9793, 0.0013], ["Si", 0.9899, 0.7642, 0.9997], ["Si", 0.276, 0.4613, 0.0006], ["Si", 0.4959, 0.2653, 0.0037], ["Si", 0.7735, 0.966, 0.9979], ["Si", 0.4786, 0.7652, 0.0019], ["Si", 0.7855, 0.4852, 0.9953], ["O", 0.909, 0.5559, 0.4703], ["Mg", 0.7682, 0.0448, 0.5753], ["O", 0.4936, 0.8512, 0.6555], ["O", 0.2486, 0.5784, 0.8715], ["Mg", 0.6641, 0.1364, 0.9178], ["Mg", 0.6009, 0.58, 0.9217], ["Al", 0.0438, 0.9126, 0.6563], ["O", 0.2141, 0.2507, 0.8078], ["O", 0.9425, 0.7858, 0.6495], ["Mg", 0.08, 0.0935, 0.9303], ["O", 0.2596, 0.167, 0.4598], ["O", 0.4193, 0.3544, 0.7279], ["Mg", 0.2003, 0.6501, 0.9258], ["Mg", 0.4359, 0.5268, 0.7041], ["Mg", 0.4447, 0.2955, 0.9193], ["Mg", 0.8865, 0.39, 0.6789], ["O", 0.7577, 0.5374, 0.9486], ["O", 0.3509, 0.382, 0.4482], ["Mg", 0.0851, 0.5665, 0.8451], ["Mg", 0.3296, 0.72, 0.8478], ["O", 0.1815, 0.8815, 0.6838], ["Mg", 0.49, 0.8697, 0.5953], ["Al", 0.2067, 0.1977, 0.8588], ["Al", 0.099, 0.3667, 0.545], ["Mg", 0.7147, 0.429, 0.4954], ["Al", 0.8208, 0.6681, 0.4977], ["Mg", 0.5309, 0.6055, 0.5239], ["Al", 0.8041, 0.1023, 0.6748], ["O", 0.9478, 0.3056, 0.7938], ["O", 0.4696, 0.9762, 0.4678], ["O", 0.2326, 0.0308, 0.9561], ["Mg", 0.328, 0.9295, 0.9167], ["Mg", 0.1833, 0.3209, 0.6374], ["Mg", 0.2507, 0.0281, 0.7068], ["O", 0.2321, 0.178, 0.6737], ["O", 0.4999, 0.9175, 0.8936], ["Mg", 0.7405, 0.9072, 0.7502], ["Mg", 0.108, 0.1347, 0.4853], ["O", 0.4175, 0.4314, 0.8061], ["O", 0.6745, 0.0415, 0.5247], ["Mg", 0.2187, 0.691, 0.7575], ["O", 0.3774, 0.5894, 0.4844], ["O", 0.2148, 0.8111, 0.8905], ["O", 0.1835, 0.0175, 0.5269], ["O", 0.7739, 0.2824, 0.4678], ["Mg", 0.6876, 0.5593, 0.6549], ["O", 0.0524, 0.1831, 0.8734], ["O", 0.1154, 0.6306, 0.4388], ["Mg", 0.0219, 0.811, 0.9057], ["O", 0.018, 0.0016, 0.464], ["Mg", 0.1072, 0.8792, 0.4979], ["O", 0.734, 0.7223, 0.7891], ["Al", 0.3658, 0.1817, 0.5787], ["O", 0.9718, 0.9703, 0.9143], ["Al", 0.9625, 0.9832, 0.7702], ["O", 0.9553, 0.4046, 0.5668], ["O", 0.5543, 0.4649, 0.4768], ["Mg", 0.7537, 0.8168, 0.6508], ["O", 0.7477, 0.653, 0.6083], ["O", 0.2743, 0.0496, 0.8637], ["O", 0.7688, 0.4085, 0.6318], ["O", 0.6083, 0.1452, 0.4396], ["O", 0.5129, 0.4472, 0.8945], ["Mg", 0.3263, 0.7729, 0.6636], ["O", 0.2041, 0.4843, 0.5348], ["O", 0.9994, 0.9389, 0.8218], ["Mg", 0.4451, 0.8525, 0.7826], ["O", 0.2783, 0.3048, 0.8921], ["O", 0.5539, 0.2151, 0.9604], ["Mg", 0.6342, 0.8424, 0.9295], ["Mg", 0.2389, 0.8861, 0.573], ["O", 0.3288, 0.7557, 0.6013], ["Mg", 0.3613, 0.4468, 0.8618], ["Mg", 0.9104, 0.7025, 0.7058], ["O", 0.5391, 0.193, 0.8761], ["O", 0.923, 0.1359, 0.5643], ["O", 0.5413, 0.976, 0.813], ["O", 0.8723, 0.8545, 0.988], ["Mg", 0.1261, 0.3731, 0.9211], ["O", 0.0633, 0.2451, 0.9598], ["O", 0.0857, 0.9327, 0.6031], ["O", 0.2698, 0.818, 0.798], ["O", 0.4259, 0.2249, 0.5288], ["O", 0.8332, 0.2334, 0.7064], ["Mg", 0.9035, 0.0428, 0.8662], ["O", 0.9598, 0.6927, 0.8643], ["Mg", 0.2709, 0.595, 0.5821], ["Mg", 0.09, 0.0916, 0.5748], ["O", 0.7274, 0.6937, 0.6961], ["Al", 0.4275, 0.4398, 0.6158], ["O", 0.5411, 0.7123, 0.9597], ["O", 0.2372, 0.8037, 0.4656], ["O", 0.0055, 0.4478, 0.8839], ["O", 0.6387, 0.2882, 0.7899], ["O", 0.568, 0.83, 0.7393], ["O", 0.4441, 0.4987, 0.5652], ["O", 0.1212, 0.3286, 0.7357], ["Mg", 0.6449, 0.2904, 0.6081], ["Mg", 0.2716, 0.3904, 0.7701], ["O", 0.4321, 0.0482, 0.7113], ["O", 0.7485, 0.1544, 0.6262], ["O", 0.3287, 0.6629, 0.7128], ["O", 0.0129, 0.303, 0.6485], ["O", 0.9177, 0.849, 0.7443], ["O", 0.8605, 0.7708, 0.5384], ["Mg", 0.8594, 0.5571, 0.8929], ["Mg", 0.9925, 0.7836, 0.5828], ["Mg", 0.205, 0.6368, 0.4979], ["Mg", 0.6488, 0.6133, 0.8319], ["Mg", 0.9164, 0.3126, 0.8563], ["O", 0.3845, 0.3603, 0.985], ["O", 0.4536, 0.2709, 0.6176], ["Mg", 0.3697, 0.4039, 0.5165], ["O", 0.3743, 0.8685, 0.9832], ["O", 0.7081, 0.316, 0.5478], ["Mg", 0.8944, 0.27, 0.6058], ["Mg", 0.3489, 0.0662, 0.5029], ["O", 0.7073, 0.9937, 0.9531], ["O", 0.7823, 0.1883, 0.868], ["Mg", 0.1718, 0.9179, 0.838], ["O", 0.141, 0.5505, 0.7858], ["O", 0.8835, 0.373, 0.9879], ["Mg", 0.6346, 0.3382, 0.8545], ["O", 0.1307, 0.7483, 0.5423], ["O", 0.7032, 0.9801, 0.6923], ["Mg", 0.7981, 0.2412, 0.7647], ["O", 0.0777, 0.0854, 0.7513], ["O", 0.4989, 0.7332, 0.8267], ["Al", 0.5414, 0.9375, 0.6967], ["O", 0.7242, 0.5762, 0.5287], ["Mg", 0.6064, 0.195, 0.5101], ["O", 0.5713, 0.7754, 0.5438], ["O", 0.8729, 0.8631, 0.4278], ["O", 0.7499, 0.4753, 0.8527], ["Mg", 0.6093, 0.8973, 0.4989], ["O", 0.2752, 0.4711, 0.6284], ["Al", 0.5276, 0.3913, 0.7692], ["O", 0.0532, 0.7164, 0.9565], ["Mg", 0.8025, 0.4964, 0.5787], ["Al", 0.718, 0.7582, 0.5688], ["O", 0.7095, 0.8927, 0.5992], ["O", 0.9566, 0.0421, 0.6715], ["O", 0.2117, 0.4996, 0.957], ["Al", 0.597, 0.8511, 0.851], ["O", 0.3809, 0.0192, 0.5777], ["O", 0.8133, 0.0591, 0.777], ["Mg", 0.6856, 0.0882, 0.8234], ["Mg", 0.8773, 0.2513, 0.5202], ["Al", 0.6483, 0.6817, 0.7439], ["O", 0.9211, 0.5284, 0.7137], ["O", 0.7098, 0.7449, 0.4652], ["Mg", 0.4031, 0.2172, 0.6879], ["Mg", 0.0128, 0.4586, 0.7571], ["O", 0.6657, 0.719, 0.8842], ["O", 0.0465, 0.2844, 0.5026], ["O", 0.2031, 0.246, 0.5782], ["Mg", 0.8621, 0.7987, 0.8275], ["O", 0.7467, 0.929, 0.8516], ["Mg", 0.4486, 0.0592, 0.8552], ["Mg", 0.0518, 0.1912, 0.6939], ["O", 0.5246, 0.4966, 0.6534], ["O", 0.5786, 0.5375, 0.748], ["Al", 0.0845, 0.2303, 0.7769]]}, "definitions": "The barrier for holes is the channel's valence edge less the insulator's, and that for electrons is the insulator's conduction edge less the channel's. By our own rule, the glass's valence edge passes over one filled level for every 20 anions, which in oxides usually puts it 0.2 to 0.7 eV under the highest, and with nitrogen can put it further. Its conduction edge passes over up to as many empty levels that are spread over fewer than ten atoms.", "run_times": ["r²SCAN and HSE06 on the channel's crystal in our DFT code (8 atoms): 26 s on 16 vCPUs (Intel Xeon).", "melt, quench and vibrations of the glass with PET-MAD, 6 runs (126 atoms): 2,616 to 4,400 s each on 4 vCPUs (AMD EPYC).", "r²SCAN relaxation of the glass in our DFT code, 6 runs (126 atoms): 61 to 354 s each on 16 vCPUs (AMD EPYC, Intel Xeon).", "levels of the glass in our DFT code, once with HSE06 and twice with dielectric-dependent PBE0, 6 runs (126 atoms): 252 to 393 s each on 16 vCPUs (AMD EPYC, Intel Xeon).", "melt and quench of the insulator on the channel with PET-MAD, 10 runs (251 atoms): 1,378 to 1,788 s each on 16 vCPUs (AMD EPYC).", "r²SCAN relaxation of the stack in our DFT code, 10 runs (251 atoms): 93 to 229 s each on 16 vCPUs (AMD EPYC, Intel Xeon)."]}